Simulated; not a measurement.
{"formula": "Sr2Au4GeSb3", "space_group": "P-4m2", "property": "plasma frequency and Fermi velocity", "method": {"name": "r²SCAN+rVV10", "program": "The DFT code and BoltzTraP2 26.3.1", "known_error": "In our tests on 28 metals, its plasma frequencies missed the measured ones by 13% in the median and were mostly too high, most of all in the magnets Fe and FeSn, at 1.7 and 2.6 times the measured."}, "notes": ["BoltzTraP2 interpolated the bands from 1386 irreducible k-points. The sums over the Fermi surface are at 300 K, without spin–orbit coupling. The plasma frequency is Drude's, unscreened. All electrons are taken to have one mean free path λ, which isn't calculated. Correlations that make electrons heavier are left out."], "values": {"plasma_frequency_eV": 3.28, "rms_fermi_velocity_1e5_m_per_s": 5.44, "resistivity_times_mean_free_path_1e-16_ohm_m2": 28.0, "lowest_plasma_frequency_eV": 3.16, "highest_plasma_frequency_eV": 3.34, "resistivity_times_mean_free_path_along_best_axis_1e-16_ohm_m2": 26.4, "resistivity_times_mean_free_path_along_worst_axis_1e-16_ohm_m2": 32.0}, "structure": {"cell": {"a": 4.643, "c": 11.304}, "sites": [["Sr", "2g", 0, 0.5, 0.2459], ["Au", "1a", 0, 0, 0], ["Au", "1b", 0.5, 0.5, 0], ["Au", "2g", 0, 0.5, 0.6295], ["Ge", "1c", 0.5, 0.5, 0.5], ["Sb", "1d", 0, 0, 0.5], ["Sb", "2g", 0, 0.5, 0.8645]], "relaxed_in": "r²SCAN+rVV10", "starting_structure": "a calculated one from the Alexandria database"}, "ground_state": {"method": "r²SCAN+rVV10", "program": "dft", "energy_above_hull_meV_per_atom": 63, "magnetic_order": "none"}, "notes_on_the_results": {"notes": ["The plasma frequency is 3.34 eV in the ab plane and 3.16 along c, with a root mean square of 3.28. On their own k-mesh, these sums have 0.34 states per eV and atom at the Fermi level.", "The resistivity times λ is 26.4 × 10⁻¹⁶ Ω m² in the ab plane and 32.0 along c, with a harmonic mean of 28.0."]}, "run_times": {"this_property": ["r²SCAN+rVV10 single point with band energies, 10 runs (10 atoms, 196 k-points): from 12 s (bands at 40 k-points) to 44 s (bands at 320 k-points) on 16 vCPUs (AMD EPYC), summing to 5.4 min.", "BoltzTraP2, band interpolation and Boltzmann transport, 5 runs (10 atoms): from 3 s (5 bands, 40 irreducible k-points) to 14 s (6 bands, 1,386 irreducible k-points) on 4 vCPUs (Intel Xeon), summing to 32 s.", "Together these used 89 vCPU-minutes."]}}